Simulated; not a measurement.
{"formula": "Ca2Ir3PdGe4", "space_group": "P-4m2", "property": "relaxed structure and formation energy", "method": {"name": "r²SCAN", "program": "our DFT code", "known_error": "On alloys and other crystals with few anions or none in our tests, it missed measured formation enthalpies by 0.05 eV per atom and volumes by 1.5% on average. Its competing phases and elements may have used any of our builds. Put on one zero, their energies agreed within 0.13 meV per atom in nine of ten, but about one magnetic run in fifty ended in another state."}, "notes": ["A learned potential took the relaxation's first steps, and DFT finished it. No distortion of lower symmetry was looked for, except any that an order of spins or orbitals brings, so the crystal may be unstable against one.", "The values with spin–orbit coupling rest on a further run, with no atom moved. All the others leave it out. In our tests on six compounds, our DFT code and VASP differed by 0.01 eV per atom on average in the coupling's effect on the formation energy.", "The hull is built from a list of measured and predicted phases of these elements, in the same method. Most of those were relaxed by a learned potential and then loosely by DFT, which in a few left the potential's cell as it was.", "In our tests the cohesive energies of 22 transition metals missed by 0.4 eV per atom on average, and a compound carries its elements' errors in proportion.", "The states at the Fermi level are averaged over about 0.1 eV.", "A label such as Ir1 counts that element's sites, in the structure's order.", "Our list of phases has no other structure of this formula, so none was compared."], "structure": {"cell": {"a": 4.223, "c": 10.175}, "sites": [["Ca", "2g", 0, 0.5, 0.2548], ["Ir", "1a", 0, 0, 0], ["Ir", "2g", 0, 0.5, 0.6282], ["Pd", "1b", 0.5, 0.5, 0], ["Ge", "1c", 0.5, 0.5, 0.5], ["Ge", "1d", 0, 0, 0.5], ["Ge", "2g", 0, 0.5, 0.8675]], "relaxed_in": "r²SCAN", "before_relaxation": {"source": "a calculated one from the Alexandria database", "space_group": "P-4m2", "cell": {"a": 4.249, "c": 10.32}, "sites": [["Ca", "2g", 0, 0.5, 0.254], ["Ir", "1a", 0, 0, 0], ["Ir", "2g", 0, 0.5, 0.6281], ["Pd", "1b", 0.5, 0.5, 0], ["Ge", "1c", 0.5, 0.5, 0.5], ["Ge", "1d", 0, 0, 0.5], ["Ge", "2g", 0, 0.5, 0.8667]]}}, "values": {"formation_energy_eV_per_atom": -0.683, "energy_above_hull_meV_per_atom": 51, "cohesive_energy_eV_per_atom": 5.2, "band_gap_eV": 0.0, "states_at_fermi_level_per_eV_per_atom": 0.57, "unenhanced_sommerfeld_coefficient_mJ_per_K2_per_mol_of_atoms": 1.35, "density_g_per_cm3": 9.64, "volume_Å3_per_atom": 18.14, "magnetic_order": "none", "formation_energy_with_spin_orbit_eV_per_atom": -0.673, "band_gap_with_spin_orbit_eV": 0.0, "states_at_fermi_level_with_spin_orbit_per_eV_per_atom": 0.56, "dimensions_of_bonding": 3, "is_polar": false, "nearest_neighbours_Å": {"Ir–Ge": 2.43, "Pd–Ge": 2.51, "Ca–Ir": 3.21}, "neighbours": {"Ca": "6 Ir (4 at 3.21 and 2 at 3.34 Å), 8 Ge (4 at 3.23 and 4 at 3.27 Å) and 2 Pd at 3.34 Å", "Ir1": "4 Ge at 2.51 Å, 4 Pd at 2.99 Å and 4 Ca at 3.34 Å", "Ir2": "5 Ge (1 at 2.43 and 4 at 2.48 Å) and 4 Ca at 3.21 Å", "Pd": "4 Ge at 2.51 Å, 4 Ir at 2.99 Å and 4 Ca at 3.34 Å", "Ge1 and Ge2": "4 Ir at 2.48 Å, 4 Ge at 2.99 Å and 4 Ca at 3.27 Å [distorted cuboctahedron]", "Ge3": "3 Ir (1 at 2.43 and 2 at 2.51 Å), 2 Pd at 2.51 Å and 4 Ca at 3.23 Å"}, "shortest_distances_of_other_pairs_Å": {"Ir–Ir": 3.96}, "lowest_mixture_of_other_formulas": [{"formula": "CaIr2Ge2", "space_group": "I4/mmm", "share_of_atoms": 0.75, "formation_energy_eV_per_atom": -0.736, "structure_is_from": "the Materials Project"}, {"formula": "CaPd2Ge2", "space_group": "I4/mmm", "share_of_atoms": 0.25, "formation_energy_eV_per_atom": -0.729, "structure_is_from": "the Materials Project"}], "energy_above_that_mixture_meV_per_atom": 51}, "notes_on_the_results": {"notes": ["The formation energy is relative to fcc Ca, fcc Ir, fcc Pd (ferromagnetic in r²SCAN, unlike the real metal; the moments lower that metal by about 10 meV per Pd atom) and diamond Ge.", "No lower state came from starting with parallel or opposed spins."]}, "run_times": {"relaxation_and_ground_state": ["The learned potential PET-MAD, first guess at the structure, which DFT may not use (10 atoms): 16 s on 4 vCPUs (AMD EPYC).", "Our DFT code, r²SCAN single point, 9 runs (10 atoms): from 12 s (196 k-points, light settings) to 45 s (196 k-points, spin-polarised, light settings) on 4 vCPUs (AMD EPYC), summing to 3.4 min.", "Our DFT code, r²SCAN single point, 3 runs (20 atoms, spin-polarised, light settings): from 18 s (98 k-points) to 40 s (108 k-points) on 16 vCPUs (AMD EPYC), summing to 78 s.", "Our DFT code, r²SCAN relaxation (10 atoms, 216 k-points, 5 steps): 30 s on 4 vCPUs (AMD EPYC).", "Our DFT code, r²SCAN single point with band energies (10 atoms, 256 k-points, bands at 126 k-points): 13 s on 16 vCPUs (AMD EPYC).", "Our DFT code, r²SCAN single point with density of states (10 atoms, 147 k-points, 1,176-point k-mesh for the density of states): 41 s on 4 vCPUs (AMD EPYC).", "Our DFT code, r²SCAN+SOC single point with density of states (10 atoms, 147 k-points, 1,176-point k-mesh for the density of states): 36 s on 16 vCPUs (AMD EPYC).", "Together these used 53 vCPU-minutes."]}}